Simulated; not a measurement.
{"formula": "YFe6Ge6", "space_group": "P6/mmm", "property": "relaxed structure and formation energy", "method": {"name": "r²SCAN", "program": "dft", "known_error": "On magnetic metals in our tests, it missed measured formation enthalpies by 0.08 eV per atom and volumes by 2% on average. Its competing phases and elements may have used any of our builds. Put on one zero, their energies agreed within 0.13 meV per atom in nine of ten, but about one magnetic run in fifty ended in another state."}, "notes": ["A learned potential took the relaxation's first steps, and DFT finished it. No distortion of lower symmetry was looked for, except any that an order of spins or orbitals brings, so the crystal may be unstable against one.", "The hull is built from a list of measured and predicted phases of these elements, in the same method. Most of those were relaxed by a learned potential and then loosely by DFT, which in a few left the potential's cell as it was.", "In our tests the cohesive energies of 22 transition metals missed by 0.4 eV per atom on average, and a compound carries its elements' errors in proportion.", "The states at the Fermi level are averaged over about 0.1 eV.", "A label such as Ge1 counts that element's sites, in the structure's order.", "The formation energy is relative to hcp Y (ferromagnetic in r²SCAN, unlike the real metal; the moments lower that metal by about 40 meV per Y atom), ferromagnetic bcc Fe and diamond Ge.", "r²SCAN puts the magnetic metals Cr, Fe and Co too low in energy beside many of their compounds, so one that has been made can seem unstable, most of all where that element is among its competing phases. In our tests, the formation energies of CoSb, Co₂P, Zr₂Co, HfCo₂, FeGe, FeSi and Cr₃Si lay about 0.1 to 0.2 eV per atom above measured ones, but those of Pt's alloys with Cr or Fe (CrPt₃, FePt, FePt₃ and Fe₃Pt) lay about as far below.", "r²SCAN can give a metal moments that are too large, or that the real one lacks, and can choose the wrong order."], "values": {"formation_energy_eV_per_atom": -0.209, "energy_above_hull_meV_per_atom": 4, "cohesive_energy_eV_per_atom": 4.47, "band_gap_eV": 0.0, "states_at_fermi_level_per_eV_per_atom": 0.41, "unenhanced_sommerfeld_coefficient_mJ_per_K2_per_mol_of_atoms": 0.96, "density_g_per_cm3": 7.68, "volume_Å3_per_atom": 14.3, "magnetic_order": "antiferromagnetic", "kind_of_order_is_decided_in_this_method": true, "net_moment_μB_per_formula_unit": 0.0, "dimensions_of_bonding": 3, "is_polar": false, "nearest_neighbours_Å": {"Ge–Ge": 2.51, "Fe–Ge": 2.52, "Y–Ge": 2.83}, "neighbours": {"Y": "8 Ge (2 at 2.83 and 6 at 2.96 Å) and 12 Fe at 3.28 Å", "Fe": "6 Ge (4 at 2.52 and 2 at 2.68 Å), 4 Fe at 2.56 Å and 2 Y at 3.28 Å", "Ge1": "6 Fe at 2.52 Å, 3 Ge at 2.96 Å and 3 Y at 2.96 Å", "Ge2": "6 Fe at 2.52 Å and 3 Ge at 2.96 Å", "Ge3": "1 Ge at 2.51 Å, 6 Fe at 2.68 Å and 1 Y at 2.83 Å"}, "lowest_mixture_of_other_formulas": [{"formula": "Fe3Ge", "space_group": "Pm-3m", "share_of_atoms": 0.41, "formation_energy_eV_per_atom": -0.075, "structure_is_from": "the Materials Project"}, {"formula": "YFe2Ge2", "space_group": "I4/mmm", "share_of_atoms": 0.385, "formation_energy_eV_per_atom": -0.473, "structure_is_from": "the Materials Project"}, {"formula": "Ge", "share_of_atoms": 0.205}], "energy_above_that_mixture_meV_per_atom": 4}, "structure": {"cell": {"a": 5.128, "c": 8.162}, "sites": [["Y", "1a", 0, 0, 0], ["Fe", "6i", 0.5, 0, 0.2506], ["Ge", "2c", "1/3", "2/3", 0], ["Ge", "2d", "1/3", "2/3", 0.5], ["Ge", "2e", 0, 0, 0.3464]], "relaxed_in": "r²SCAN", "before_relaxation": {"source": "a guess, made by putting other elements into another crystal's structure, and relaxing or resizing it with learned potentials", "space_group": "P6/mmm", "cell": {"a": 5.124, "c": 8.156}, "sites": [["Y", "1a", 0, 0, 0], ["Fe", "6i", 0.5, 0, 0.2512], ["Ge", "2c", "1/3", "2/3", 0], ["Ge", "2d", "1/3", "2/3", 0.5], ["Ge", "2e", 0, 0, 0.3476]]}}, "notes_on_the_results": {"notes": ["Another structure of this formula, one from the Materials Project in space group Cmcm, lies 2 meV per atom below the crystal, which counts as a tie, and has nearly the same volume.", "The relaxed crystal is itself among the listed phases, one built by analogy with a form of ErFe₆Ge₆."]}, "run_times": {"relaxation_and_ground_state": ["The learned potential PET-OMat, first guess at the structure, which DFT may not use (13 atoms): 9 s on 4 vCPUs (Intel Xeon).", "r²SCAN single point, 6 runs (13 atoms): from 10 s (75 k-points, spin-polarised) to 41 s (288 k-points, spin-polarised, light settings) on 4 vCPUs (Intel Xeon), summing to 2.7 min.", "r²SCAN single point, 13 runs (spin-polarised): from 11 s (26 atoms, 147 k-points, light settings) to 80 s (26 atoms, 144 k-points, light settings) on 16 vCPUs (Intel Xeon), summing to 6.3 min.", "r²SCAN relaxation, 3 runs (13 atoms, 320 k-points, spin-polarised): from 26 s (5 steps) to 5.6 min (8 steps) on 16 vCPUs (Intel Xeon), summing to 6.5 min.", "r²SCAN single point with band energies (13 atoms, 600 k-points, bands at 125 k-points, spin-polarised): 55 s on 16 vCPUs (Intel Xeon).", "Together these used 3.9 vCPU-hours."]}}